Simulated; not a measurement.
{"title": "A matched pair for the selective deposition of Mo: MoCl₅, with BuSH as the inhibitor, on Mo(110) and on chlorinated HfO₂", "precursor": "MoCl₅ [molybdenum pentachloride]", "inhibitor": "BuSH [butanethiol]", "co-reactant": "H₂ [hydrogen]", "series": ["Selective deposition: MoCl₅ [molybdenum pentachloride], after BuSH [butanethiol], on two surfaces. The first is bare Mo(110), and the second is each member in turn"], "method": "Plane-wave PAW DFT, on periodic slabs. Learned potentials quenched any glass and proposed the poses and paths, and r²SCAN+rVV10 refined the lowest, so it gives the structures, bond lengths and charges. The other functionals' energies are single points on those structures, with hybrids only where the slab has a gap. A lower pose or path may exist, and only a few sorts of first reaction were searched. On a layer those were up to three sorts at what is left of the surface, and one attack on the inhibitor.", "known_errors": "Such calculations failed our test of whether they predict a measured selectivity. A kinetic rule, which we fixed beforehand, turned their energies into a call of growth on one surface, on the other, or with no selectivity. It was right for 22 of 50 published cases (44%), where always saying “no selectivity” is right for 25. Of the 25 selective cases it got 6 and had 3 backwards, and it called 9 of the other 25 selective. Where all the functionals agreed it was right for 19 of 38. On 24 further cases it got 11, as does that same guess. This tests the slabs, the energies and that rule together, and says nothing of any one energy's accuracy. The simpler comparisons of rates that are given here weren't tested themselves, and neither they nor the methods' agreement should be read as a forecast of whether or where a film grows. Each surface is one small, ideal patch, which is taken to stay as it is. A rate is that of the most reactive site that was found, however scarce, so a face with few such sites can seem as reactive as one with many. Steps, grain boundaries, dirt, later reactions, the precursor's decomposition in the gas and the growth of nuclei are left out, so a ratio of first steps' rates isn't a film's selectivity. This method's transition states missed our check against measurements: r²SCAN+rVV10 put 18 of 19, mostly of small molecules on silicon and metals, lower against the gas than experiments do, and was off by 0.38 eV on average (76% of their mean size, or 3.7 decades in a rate at 250 °C), and rev-vdW-DF2 by 0.30 eV (59%). A second check judged r²SCAN+rVV10's mean errors by pass marks that we fixed beforehand. Its measurements are mostly of small molecules, and its desorptions mostly of weakly bound ones, near 200 K. The 55 free-energy barriers to desorption from metals were 22% off, mostly too high, which passes, but is no better than guessing one value for all (rev-vdW-DF2 was 30% off, mostly too low, and misses). Without Au and Ag r²SCAN+rVV10's error is 32%, which would miss. The 31 on bare oxides and graphite were 18% off, which passes (rev-vdW-DF2 was 29% off, and misses). The 20 prefactors of desorption were 1.5 decades off, mostly too high, which only just passes, but is no better than guessing one value for all. The 16 free-energy barriers to a first reaction on metals were 26% off, mostly too low, which misses (rev-vdW-DF2 was 26% off, mostly too low, and misses). The 14 free-energy barriers to a layer's decomposition on metals were 51% off, mostly too high, which misses, and is no better than guessing one value for all (rev-vdW-DF2 was 50% off, and misses). The worst was four times too high, in a perfect layer that left its fragments no free site, and 3 more layers gave no value. The 10 chances that a precursor reacts at a collision were 4.2 decades off, too high in 8, which misses, and is no better than guessing one value for all (rev-vdW-DF2 was 4.0 decades off, too high in 8, and misses). About half of those references are our estimates from the dose that saturates a face, whereas the calculation is for its best site. The 12 chances that H₂ or CH₄ reacts at a collision with a metal were 1.6 decades off, too high in 12, which passes (rev-vdW-DF2 was 1.0 decades off, too high in 10, and passes). The 43 full layers' densities were 27% off, which misses. On metals the outcome was right for 42 of 43 molecules that react on heating, and 18 of 27 that leave whole, which misses. Another 5 of its slowest cases hadn't ended. No rate was checked for a precursor of Mo, Ru or Hf, on a native oxide, or for any precursor on a layer.", "definitions": "Energies are electronic ones, in eV, with no zero-point term. A binding energy, a top and a reaction energy count from the surface and the molecule apart, and are negative where they lie lower. A reaction's top is its highest saddle, or what stands in for one, and its products may lie higher still. Its barrier is that top above the whole molecule's bound state, as it's given. No barrier was searched between that state and the gas or a path's start, so the desorption barrier is taken as the binding's size. A reaction's values are those of the site where its path was followed, and its product may lie lower at another. A table of the fastest reaction's rates takes each method's own fastest at each temperature. But on a layer each reaction's way in from the gas was followed too, and gives the top where it's the harder step. A layer's loss counts from the intact layer, with any co-reactant apart. It's that of one of the better-held molecules, so a weaker one may go sooner, and the last ones later. A method that has no value for it is given r²SCAN+rVV10's in the fates. Those and the uptakes are a freshly dosed layer's, before any co-reactant. A star marks what is bound to the surface, and ·H a molecule or ligand that has taken up a hydrogen.", "rates": {"about": "Rates are by transition-state theory, from each named method's energies on r²SCAN+rVV10's structures, with a value for each temperature. The spread is the range of the methods' logarithms. rev-vdW-DF2 and optB88-vdW are close kin, so their agreement shows little. Gases are ideal, with their translation, rigid rotation, symmetry number and spin. Calculated vibrations are r²SCAN+rVV10's harmonic ones, of the whole molecule and of the surface's light atoms that it engages. A small imaginary one counts as real, and any under 50 cm⁻¹ is raised to that. Vibrations from the clean face are r²SCAN+rVV10's harmonic ones for the same sort of state without the inhibitor, so they leave out any entropy that crowding takes. Estimated vibrations come from a rule of ours, which turns a gas's rigid motions into soft vibrations and is fitted to calculated ones, so their prefactors are only typical ones. On 919 calculated states, most of them outside that fit, it misses the free energy's thermal part by 12% on average (about 13-fold in a rate at 280 °C), and by far more with bulky ligands, so it's shifted to match a like calculated state where there is one. Every site is taken to cover 0.2 nm², to match the calculated one, to ignore its neighbours and to trap each molecule that strikes it while it's empty. Desorption follows from that by detailed balance. “At once” marks a constant over kT/h, about 10¹³ s⁻¹, where this theory fails and no spread is given. A reaction's rate is how fast an unreacted site is converted for good, if that were its only reaction. A product can fall back until its by-product leaves, or until a further step uses it up, which is assumed to take a second. Only the time that a site spends unreacted is counted, unless a reaction's note says otherwise, so a rate can exceed that step's. A reaction with no barrier, whose product lies below the bound molecule, is taken straight from the gas, with no wait as that molecule, so its rate is an upper limit. A layer's group that leaves as a molecule counts as lost only once it's in the gas. An H atom that splits off an arriving molecule on a metal is assumed not to return. The rate includes the wait for a molecule, so it can't exceed the collisions, and methods that all reach that limit may still differ on the barrier. Tunnelling, other conformers and a weakly bound molecule's free gliding are left out, so the spread isn't the whole error. These are single steps on an ideal face, and not rates of growth.", "celsius": [250, 400, 550], "pressures_Pa": {"precursor": 10, "inhibitor": 100, "co-reactant": 100}}, "surfaces": {"Mo(110)": {"is": "bare Mo(110)", "work_function_eV": {"r²SCAN+rVV10": 4.74}}, "chlorinated HfO₂": {"is": "chlorinated monoclinic HfO₂(-111), with 2.3 terminal Cl and 6.9 bridging Cl per nm²", "note": "Its Cl are crowded, as close as about 3 Å, so taking one off also releases strain.", "slab's_band_edges_from_the_vacuum_eV": {"r²SCAN+rVV10": {"highest_filled": -7.85, "lowest_empty": -4.2}, "HSE06-D3(BJ)": {"highest_filled": -8.45, "lowest_empty": -3.81}}}}, "precursor_on_the_clean_surfaces": {"Mo(110)": {"cell": "1.12 nm², 64 atoms before the gas, 3×3 k-points and 510 eV", "doubts": ["Some of these results are doubtful; see the notes after them."], "whole_molecule": {"held_by": "4 bonds between its Mo and the face's Mo and 8 bonds between its Cl and the face's Mo", "shortest_distances_Å": {"its Mo to the face's Mo": 2.58, "its Cl to the face's Mo": 2.41}, "its_most_stretched_bond": "Mo–Cl, by 16%", "bader_charge_of_the_bound_molecule_e": -1.8, "binding_energy_eV": {"r²SCAN+rVV10": -6.78, "rev-vdW-DF2": -6.31, "optB88-vdW": -6.23, "spread": "0.55 eV (8%)"}, "vibrations": "calculated", "desorption": {"log10_prefactor_per_second_at_400_C": 17.4, "log10_rate_constant_per_second": {"r²SCAN+rVV10": [-46.6, -32.3, -23.3], "rev-vdW-DF2": [-42.0, -28.8, -20.4], "optB88-vdW": [-41.3, -28.2, -19.9], "spread": [5.3, 4.1, 3.4]}}}, "fastest_reaction_by_r²SCAN+rVV10_at_400_C": {"equation": "MoCl₅ → MoCl₄* + Cl*", "doubts": ["Some of these results are doubtful; see the notes after them."], "sort": "scission of its Mo–Cl bond", "bader_charge_of_the_gas's_atoms_at_its_end_e": -2.19, "reaction_energy_eV": {"r²SCAN+rVV10": -7.56, "rev-vdW-DF2": -6.98, "optB88-vdW": -6.85, "spread": "0.71 eV (9%)"}, "vibrations": "calculated", "notes_on_the_results": {"doubts": ["No barrier was found on the path to its product, so its rate is an upper limit."]}}, "notes_on_the_results": {"doubts": ["The search for poses also met a reacted state (MoCl₅ → MoCl₃* + Cl* + Cl*) at about -7.7 eV in r²SCAN+rVV10, below the bound molecule and every product on the surface that is given. No path to it is given, so the molecule may be held more firmly than these values and rates suggest."]}}, "chlorinated HfO₂": {"whole_molecule": {"held_by": "1 bond between its Mo and the face's Cl", "shortest_distances_Å": {"its Mo to the face's Cl": 2.79}, "its_most_stretched_bond": "Mo–Cl, by 3%", "bader_charge_of_the_bound_molecule_e": -0.07, "binding_energy_eV": {"r²SCAN+rVV10": -0.58, "rev-vdW-DF2": -0.48, "optB88-vdW": -0.67, "HSE06-D3(BJ)": -0.82, "spread": "0.34 eV (59%)"}, "vibrations": "calculated", "desorption": {"log10_rate_constant_per_second": {"r²SCAN+rVV10": [12.7, "at once", "at once"], "rev-vdW-DF2": ["at once", "at once", "at once"], "optB88-vdW": [11.8, 12.9, "at once"], "HSE06-D3(BJ)": [10.4, 11.8, 12.7]}}}, "reactions": "None was found, of the sorts that are searched."}}, "inhibitor_on_the_clean_surfaces": {"Mo(110)": {"cell": "1.12 nm², 64 atoms before the gas, 3×3 k-points and 510 eV", "whole_molecule": {"held_by": "2 bonds between its S and the face's Mo", "shortest_distances_Å": {"its S to the face's Mo": 2.42}, "bader_charge_of_the_bound_molecule_e": -0.24, "binding_energy_eV": {"r²SCAN+rVV10": -2.05, "rev-vdW-DF2": -1.85, "optB88-vdW": -1.84, "spread": "0.21 eV (10%)"}, "vibrations": "calculated", "desorption": {"log10_prefactor_per_second_at_400_C": 17.8, "log10_rate_constant_per_second": {"r²SCAN+rVV10": [-0.9, 3.3, 5.9], "rev-vdW-DF2": [1.0, 4.8, 7.1], "optB88-vdW": [1.1, 4.9, 7.2], "spread": [2.0, 1.6, 1.3]}}}, "fastest_reaction_by_r²SCAN+rVV10_at_400_C": {"equation": "BuSH → C₄H₉S* + H*", "sort": "a reaction in which its S–H bond parts", "lengths_at_its_top_Å": {"S–H, parting": 1.41}, "bader_charge_of_the_gas's_atoms_at_its_end_e": -1.1, "reaction_energy_eV": {"r²SCAN+rVV10": -3.77, "rev-vdW-DF2": -3.44, "optB88-vdW": -3.4, "spread": "0.37 eV (10%)"}, "vibrations": "calculated and estimated", "log10_prefactor_per_second_at_400_C": 12.4}, "other_reactions": [{"equation": "BuSH → SBu* + H*, by S–H scission", "r²SCAN+rVV10": {"reaction_energy_eV": -3.78}}, {"equation": "BuSH → C₄H₉S* + H*, by C–H scission", "r²SCAN+rVV10": {"reaction_energy_eV": -2.39}}]}, "chlorinated HfO₂": {"whole_molecule": {"held_by": "1 hydrogen bond between its H and the face's Cl", "shortest_distances_Å": {"its H to the face's Cl": 2.56}, "bader_charge_of_the_bound_molecule_e": 0.03, "binding_energy_eV": {"r²SCAN+rVV10": -0.53, "rev-vdW-DF2": -0.48, "optB88-vdW": -0.64, "HSE06-D3(BJ)": -0.65, "ωB97M-V": -0.6, "spread": "0.17 eV (32%)"}, "vibrations": "calculated", "desorption": {"log10_rate_constant_per_second": {"r²SCAN+rVV10": [12.9, "at once", "at once"], "rev-vdW-DF2": ["at once", "at once", "at once"], "optB88-vdW": [11.8, 12.9, "at once"], "HSE06-D3(BJ)": [11.7, 12.8, "at once"], "ωB97M-V": [12.2, "at once", "at once"]}}}, "fastest_reaction_by_r²SCAN+rVV10_at_400_C": {"equation": "Cl* + BuSH → SBu* + HCl", "sort": "condensation of its S–H with the face's Cl", "lengths_at_its_top_Å": {"H–S, parting": 1.46, "H–Cl, forming": 1.71, "S–Hf, forming": 2.82}, "reaction_energy_with_the_by_product_in_the_gas_eV": {"r²SCAN+rVV10": 0.51, "rev-vdW-DF2": 0.46, "optB88-vdW": 0.39, "HSE06-D3(BJ)": 0.36, "ωB97M-V": 0.48, "spread": "0.15 eV (29%)"}, "desorption_barrier_of_the_by_product_eV": {"r²SCAN+rVV10": 0.37, "rev-vdW-DF2": 0.34, "optB88-vdW": 0.38, "HSE06-D3(BJ)": 0.39, "ωB97M-V": 0.31, "spread": "0.08 eV (22%)"}, "vibrations": "calculated", "log10_prefactor_per_second_at_400_C": 11.1}}}, "inhibitor_layers": {"Mo(110)": {"form": "a layer of C₄H₉S from BuSH, held by S–Mo bonds (BuSH → C₄H₉S* + ½ H₂)", "molecules_in_the_cell": 9, "molecules_per_nm2": 5.9, "height_Å": 7.8, "bonds_to_the_face": {"S–Mo": {"for_each_molecule": 3.0, "mean_Å": 2.52}}, "share_of_the_face_hidden_from_above": 1.0, "widest_opening_from_above_Å": 0.0, "widest_opening_with_one_missing_Å": 0.5, "energy_of_adding_the_first_eV": {"r²SCAN+rVV10": -3.02, "rev-vdW-DF2": -2.81, "optB88-vdW": -2.8, "spread": "0.22 eV (7%)"}, "loss_by_heat": {"equation": "C₄H₉S* → C₄H₉* + S*", "doubts": ["Some of these results are doubtful; see the notes after them."], "reaction_energy_eV": {"r²SCAN+rVV10": -0.21, "rev-vdW-DF2": -0.24, "optB88-vdW": -0.14, "spread": "0.10 eV (48%)"}, "vibrations": "calculated and estimated", "notes_on_the_results": {"doubts": ["By r²SCAN+rVV10 at 400 °C its product mostly falls back, so its rate of crossing is an upper limit on its decomposing by this path.", "In C₄H₉S* → C₄H₉* + S* nothing was followed to the gas. Its products were reached by no joined path, and may still lie far above their lowest places. So the molecule may decompose nearly as fast as it crosses that top.", "Its reaction energy is that of a lower form of the product, to which no way was calculated.", "The layer is crowded, in that its weakest molecule gains 0.7 eV less than a lone one in r²SCAN+rVV10. Any one molecule's loss can relieve that, so a fast loss may only thin the layer."]}}, "loss_by_H₂": {"equation": "C₄H₉S* + H₂ → BuSH + H*", "doubts": ["Some of these results are doubtful; see the notes after them."], "reaction_energy_with_the_by_product_in_the_gas_eV": {"r²SCAN+rVV10": 1.88, "rev-vdW-DF2": 1.78, "optB88-vdW": 2.0, "spread": "0.22 eV (12%)"}, "vibrations": "calculated", "log10_rate_per_molecule_per_second": {"r²SCAN+rVV10": [-10.2, -4.6, -2.1], "rev-vdW-DF2": [-7.8, -3.8, -1.6], "optB88-vdW": [-9.7, -5.4, -2.9], "spread": [2.4, 1.6, 1.3]}, "notes_on_the_results": {"doubts": ["Its saddle is that of one stage of the reaction, and wasn't joined to the reactants and the product, so a higher one may lie on the way.", "The saddle relaxes back to a split H₂, whose energy is known only in r²SCAN+rVV10. The other methods' rates shift that by their median difference in 35 like losses on this face.", "This is of H₂'s binding. No bound state of the whole molecule was found.", "The layer is crowded, in that its weakest molecule gains 0.7 eV less than a lone one in r²SCAN+rVV10. Any one molecule's loss can relieve that, so a fast loss may only thin the layer."]}}}, "chlorinated HfO₂": {"no_layer": "No layer was built, since by r²SCAN+rVV10 the whole molecule leaves within a second even at 100 °C, and no reaction that was found would leave a lasting product within an hour at 1 kPa and up to 400 °C."}}, "precursor_on_a_full_layer": {"Mo(110)": {"note": "These take the layer as given, though r²SCAN+rVV10 doesn't show it to stay at 250 or 400 or 550 °C.", "cell": "1.54 nm², with 214 atoms in the slab and its layer, 2×2 k-points and a cutoff of 510 eV", "doubts": ["Some of these results are doubtful; see the notes after them."], "whole_molecule": {"held_by": "the charge that it has traded with the surface, with no bond or hydrogen bond, going by distances", "shortest_distances_Å": {"its Mo to an inhibitor's H": 2.75}, "height_of_its_Mo_above_the_undisturbed_layer's_highest_heavy_atom_Å": 2.9, "bader_charge_of_the_bound_molecule_e": -0.74, "binding_energy_eV": {"r²SCAN+rVV10": -1.75, "rev-vdW-DF2": -1.33, "optB88-vdW": -1.53, "spread": "0.42 eV (24%)"}, "vibrations": "estimated", "desorption": {"log10_prefactor_per_second_at_400_C": 16.8, "log10_rate_constant_per_second": {"r²SCAN+rVV10": [1.4, 4.8, 7.0], "rev-vdW-DF2": [5.4, 8.0, 9.6], "optB88-vdW": [3.5, 6.5, 8.4], "spread": [4.0, 3.2, 2.6]}}}, "notes_on_the_results": {"doubts": ["The whole precursor binds more strongly once it has entered between the inhibitors, which is listed as a reaction.", "The bound precursor is partly or wholly an ion, with no bond to the face or the layer. Such ions repel, so this binding holds only for about one to a cell, and doesn't show that they would fill the sites. No hybrid checked that transfer of charge, which semilocal functionals tend to overstate."]}}}, "precursor_on_a_layer_with_one_molecule_missing": {"Mo(110)": {"note": "These take the layer as given, though r²SCAN+rVV10 doesn't show it to stay at 250 or 400 or 550 °C.", "cell": "1.54 nm², with 200 atoms in the slab and its layer, 2×2 k-points and a cutoff of 510 eV", "doubts": ["Some of these results are doubtful; see the notes after them."], "not_searched": ["The products of scission of its Mo–Cl bond didn't keep their bonds as DFT relaxed them."], "whole_molecule": {"held_by": "the charge that it has traded with the surface, with no bond or hydrogen bond, going by distances", "shortest_distances_Å": {"its Cl to an inhibitor's H": 2.59}, "height_of_its_Mo_above_the_undisturbed_layer's_highest_heavy_atom_Å": 1.5, "bader_charge_of_the_bound_molecule_e": -0.89, "binding_energy_eV": {"r²SCAN+rVV10": -2.23, "rev-vdW-DF2": -1.7, "optB88-vdW": -1.92, "spread": "0.53 eV (24%)"}, "vibrations": "estimated", "desorption": {"log10_prefactor_per_second_at_400_C": 16.8, "log10_rate_constant_per_second": {"r²SCAN+rVV10": [-3.3, 1.2, 4.1], "rev-vdW-DF2": [1.8, 5.2, 7.3], "optB88-vdW": [-0.2, 3.6, 6.0], "spread": [5.1, 4.0, 3.2]}}}, "fastest_reaction_by_r²SCAN+rVV10_at_400_C": {"doubts": ["Some of these results are doubtful; see the notes after them."], "sort": "an attack at the S that anchors the inhibitor, with a ligand going to the face's Mo", "reaction_energy_eV": {"r²SCAN+rVV10": -4.33, "rev-vdW-DF2": -4.27, "optB88-vdW": -4.29, "spread": "0.06 eV (1%)"}, "vibrations": "estimated", "log10_prefactor_per_second_at_400_C": 12.2, "notes_on_the_results": {"doubts": ["A constrained structure stands in for its transition state, so its rate is rough.", "Its top is a structure with the whole precursor held where its way in between the inhibitors was hardest in the learned potential. That top, and so the barrier, are those of getting in between the inhibitors, and not of the change in bonds.", "The surface without what leaves was built afresh from the undisturbed layer, which gave a lower form than the search's own. No path to that form was searched.", "Other bonds changed too, or an inhibitor was pushed up, and the energies include that."]}}, "notes_on_the_results": {"doubts": ["The whole precursor binds more strongly once it has entered between the inhibitors, which is listed as a reaction.", "The bound precursor is partly or wholly an ion, with no bond to the face or the layer. Such ions repel, so this binding holds only for about one to a cell, and doesn't show that they would fill the sites. No hybrid checked that transfer of charge, which semilocal functionals tend to overstate."]}}}, "comparison": {"about": "These are calculated steps on ideal slabs, and no forecast of whether or where a film grows, even where the methods agree. A rule that we built on such steps called 22 of 50 published cases of selective deposition rightly (44%), where always saying “no selectivity” gets 25. What follows comes from the same states as the rates above. The precursor's uptake is how often an empty site gains it for at least a second. Where the bound molecule stays that long, every collision is assumed to count, less any that a calculated saddle before that state turns back. Otherwise it's the collisions times the chance of its likeliest reaction that leaves its central atom there. It has a range where a product can fall back or carry that atom off, or where the whole molecule, if it ignored its neighbours, would fill most sites but leaves within a second, as the further step that uses that state up takes a second or no time. Where r²SCAN+rVV10 has a by-product leave within that second, its calculated exit is the further step, and gives no range. By our own criterion the inhibitor stays where a lone molecule takes the layer's form within 100 s at 100 Pa, and then can't return to the gas within a second. A form that loses an H to a metal, or an acidic one to a bare metallic nitride's N or a metal's adsorbed O (whose hop to the metal is assumed), stays instead unless it's over 0.2 eV uphill in free energy, with that H adsorbed or gone as H₂ at 0.1 Pa, and always where we lack the H's energy. The layer is then taken to be complete, unless heat removes one of its molecules, or takes one over the top of a scission on a metal (other than a β hydrogen's), within a second, which may only thin it, and the precursor then has no rate. Nor has it where a form that wouldn't last crosses such a top, or loses one of two fragments other than H, sooner than it returns to the gas. Otherwise, where no form stays the surface is taken to be clean, though a few molecules may still break there, and where only another form does, whose layer wasn't calculated, the precursor has no rate. A layer is full by our own cut-off on what a further molecule gains, and a missing molecule's site is as it was before the inhibitor came. Further bonds, cross-links and reactions of a molecule's leftover ligands are left out, and only a few sorts of loss were searched. A form that has given off a by-product is assumed not to return, though on a hydroxylated oxide it might, by taking a neighbouring OH's proton.", "the_inhibitor's_fate": {"Mo(110)": {"r²SCAN+rVV10": ["thins or decomposes", "thins or decomposes", "thins or decomposes"], "rev-vdW-DF2": ["thins or decomposes", "thins or decomposes", "thins or decomposes"], "optB88-vdW": ["thins or decomposes", "thins or decomposes", "thins or decomposes"]}, "chlorinated HfO₂": {"r²SCAN+rVV10": ["reacts too slowly to stay", "reacts too slowly to stay", "reacts too slowly to stay"], "rev-vdW-DF2": ["reacts too slowly to stay", "reacts too slowly to stay", "reacts too slowly to stay"], "optB88-vdW": ["reacts too slowly to stay", "reacts too slowly to stay", "reacts too slowly to stay"], "HSE06-D3(BJ)": ["reacts too slowly to stay", "reacts too slowly to stay", "reacts too slowly to stay"], "ωB97M-V": ["reacts too slowly to stay", "reacts too slowly to stay", "reacts too slowly to stay"]}}, "at_400_C": {"without the inhibitor": "By r²SCAN+rVV10, on Mo(110) the precursor binds by 6.8 eV and stays, and is assumed to be taken up at every collision, which is an upper limit, as any barrier on its way in is left out. On chlorinated HfO₂ the precursor soon desorbs, and has no reaction, as far as our few DFT runs show, that leaves its central atom there."}}, "run_times": {"about": "Measured hours of all the calculations that this pair draws on, most of which other records share. A card is a GPU.", "programs": ["dft", "dft", "PET-MAD-S 1.6.0", "dft-python", "simple-dftd3 1.7"], "r²SCAN+rVV10": {"core_hours": 1926.32}, "rev-vdW-DF2": {"core_hours": 296.75}, "optB88-vdW": {"core_hours": 253.73}, "HSE06-D3(BJ)": {"core_hours": 32.73}, "ωB97M-V": {"core_hours": 90.41}, "searches, and other runs": {"core_hours": 609.74, "card_hours": 0.16}}}